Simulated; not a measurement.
{"formula": "Ca3YTi4O12", "space_group": "Pm", "property": "band gap", "method": {"name": "HSE06, without phonons or spin–orbit coupling", "program": "dft", "known_error": "In our tests HSE06 and r²SCAN disagreed on which magnets are half-metals, as on Co₂MnSi and Co₂FeSi, and we have no test of one spin's gap against measurement."}, "notes": ["Those differ slightly, which adds to the error of any difference between the runs, and can by itself fail a check.", "HSE06 exaggerates a metal's splitting of the spins, and can make a half-metal of one that really has no such gap, or no moments.", "The calculation keeps the crystal's symmetry, so it could miss a gap that needs orbitals or charges to order, or atoms to pair.", "The remaining notes are on the crystal's structure and ground state.", "r²SCAN+U can choose the wrong magnetic order, or give one to a crystal that really has none."], "caution": "The crystal's structure or ground state is in some doubt; see the notes after the results.", "structure": {"cell": {"a": 5.355, "b": 7.646, "c": 5.491, "beta": 90.19}, "sites": [["Ca", "1a", 0, 0, 0], ["Ca", "1a", 0.4802, 0, 0.4961], ["Ca", "1b", 0.5026, 0.5, 0.594], ["Y", "1b", 0.9799, 0.5, 0.1052], ["Ti", "2c", 0.4889, 0.2482, 0.0439], ["Ti", "2c", 0.9935, 0.2482, 0.5486], ["O", "1a", 0.5705, 0, 0.0679], ["O", "1a", 0.9079, 0, 0.5687], ["O", "1b", 0.0754, 0.5, 0.5177], ["O", "1b", 0.395, 0.5, 0.021], ["O", "2c", 0.1936, 0.2122, 0.249], ["O", "2c", 0.2898, 0.207, 0.7494], ["O", "2c", 0.7024, 0.2994, 0.3321], ["O", "2c", 0.7929, 0.3001, 0.8442]], "relaxed_in": "r²SCAN+U (U = 1.4 eV on Ti)", "starting_structure": "a calculated one from the Materials Project"}, "values": {"band_gap_eV": 0.0, "gap_of_one_spin_eV": 4.57, "sizes_of_the_largest_moments_within_atomic_spheres_μB": {"Ti": 0.19}}, "ground_state": {"method": "r²SCAN+U", "program": "dft", "energy_above_hull_meV_per_atom": 0, "band_gap_eV": 0.0, "magnetic_order": "ferromagnetic"}, "notes_on_the_results": {"notes": ["It is a half-metal in HSE06: the minority spin has a gap of 4.57 eV, with the Fermi level about 4.4 eV above the gap's lower edge.", "In r²SCAN+U it is a half-metal too.", "The remaining notes are on the crystal's structure and ground state.", "The ground state's Fermi level lies about 0.6 eV above a gap of about 2.9 eV, with 1 electron between them for every 20 atoms.", "The crystal comes out as a metal with its U, which suits insulators: a U favours moments, and an order of charges or orbitals that would open a gap can be missed."]}, "run_times": {"this_property": ["HSE06 single point with band energies, 2 runs (20 atoms, 64 k-points, bands at 1 k-point, spin-polarised): 5.9 to 18 min each on 16 vCPUs (AMD EPYC).", "PBEsol+U single point (20 atoms, 12 k-points, spin-polarised): 27 s on 4 vCPUs (AMD EPYC).", "PBEsol+U search for the lowest filling of the orbitals (20 atoms, 12 k-points, spin-polarised, light settings): 1.7 min on 4 vCPUs (AMD EPYC).", "PBEsol+U single point (20 atoms, 12 k-points, spin-polarised): 14 s on 4 vCPUs (AMD EPYC).", "Together these used 6.6 vCPU-hours."]}}